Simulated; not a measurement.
{"film": "amorphous In–Ga–Zn oxide (In:Ga:Zn = 2:1:1)", "defect": "one added H", "method": "Plane-wave PAW DFT in VASP 6.6.1, with the potentials In_d, Ga_d_GW, Zn, O and H, at 450 eV, in a periodic amorphous cell of about 72 metal atoms, made self-consistent at the one k-point (¼, ¼, ¼). Each run begins with a rough one in PBEsol, which in a charged cell gives a BRMIX warning, as it starts from neutral atoms. Every run is a single point at a structure that r²SCAN relaxed in our DFT code, in a cell that a learned potential had quenched. A defect's structure is a minimum from a search about one site. It needn't be the lowest there, nor its charge the stable one. The cell has one defect for about 100 O, and a uniform background cancels any charge. Its O are matched to the perfect film's by the least movement, which also names any vacant site, and a distance from the defect is from the nearest of that site and its H. r²SCAN and LAK are meta-GGAs, and HSE06 is a screened hybrid. A shift is a core electron's binding energy, as XPS sees it, less its element's mean in the perfect cell. An initial-state shift has no hole, and is that of the depth of r²SCAN's 1s level, for the metals too. A shift with the hole comes from the cost in total energy of taking an electron from one atom's O 1s, In 3d, Ga 2p or Zn 2p shell and out of the cell, while the valence electrons relax, without spin, and the atoms and the other core electrons are held. That cost less the 1s level's depth is set against its mean over eight O, or two atoms of that metal, drawn at random from the perfect cell, and the difference is added to the initial-state shift. A defect's cell is aligned with the perfect one on the levels of the half of the atoms that lie furthest from the defect. The atoms described are any hydroxyl's O, the nearest metal to any H on metal and, where electrons are trapped, the nearby metal or pair of metals whose spheres gain most s electrons in r²SCAN. Beside an H, those must also match the metals that hold the electrons in our DFT code. If that leaves no O or no metal, the most changed one is added, which is that within 4 Å whose 1s level the defect moves most, up or down. In, Ga and Zn count as bonded to O within 2.65, 2.35 and 2.5 Å, and to H within 2.45, 2.2 and 2.25, and H to O within 1.3.", "film's_making": "The film is modelled by 8 cubic, periodic and stoichiometric cells of 171 atoms, with no surface and no hydrogen of their own. A learned potential cooled each from a melt, at 10 K/ps from 1,900 to 700 K, at no pressure. r²SCAN relaxed the cells to zero pressure, though a cube keeps a shear stress of about 1 GPa, and aged them: it put a vacancy (neutral, and +2) or a proton at each O, or a hydride beside each metal atom, relaxed, undid that and relaxed again, and kept any form that was over 0.04 eV lower with no O–O or metal–metal bond. A wider search can still find lower ones. A sputtered or ALD film isn't made so, and its structure may differ.", "known_errors": "An initial-state shift can have the wrong sign beside a defect: in our first 450 or so defects, r²SCAN's hole added 0.4 to 1.0 eV at a hydroxyl, and took 0.3 to 1.0 eV from a metal with trapped electrons, 0.2 ± 0.1 from a hydride's metal and 0.1 ± 0.2 from an O beside a vacancy. Beside a charged defect that was alone, with no free carriers, the shifts would be roughly 0.2 eV higher for each positive charge and lower for each negative one, which can be 100% of them, and that isn't added. The few drawn atoms leave the zero of the shifts with a hole unsure by about 0.04 eV, or 8% of a shift of 0.5 eV. In five defects' cells, a cutoff of 600 eV or four k-points moved r²SCAN's shifts by at most 0.01 eV, or 2% of their mean size. Between gases, such shifts were within about 5% of those of PySCF with all electrons, though each metal had only two or three gases. No larger cell was tried, and no second code has repeated a film.", "lab_check": "Against hydroxyls' measured O 1s shifts in eight crystalline hydroxides and oxyhydroxides, r²SCAN's were 14% (0.16 eV) off on average, mostly too small, which passes our bar of 25%. LAK's and HSE06's were 12% off. In amorphous InGaZnO₄, ZnGa₂O₄ and ZnAl₂O₄, seven separations of O 1s from a metal's line, less the same in that metal's own oxide, were 92% (0.23 eV) off in r²SCAN, which misses that bar, though the sources themselves scatter by 0.1 to 0.3 eV. The shifts of metal–metal bonds in GaSe and InSe had the right sign and were 33% too small, but are too few for a test. No shift at a vacancy or a hydride was checked.", "series": "XPS shifts: added H atoms in amorphous In–Ga–Zn oxide (In:Ga:Zn = 2:1:1)", "cell": {"name": "cell 7, site 149", "atoms_with_no_defect": "In36 Ga18 Zn18 O99", "side_Å": 13.11, "film's_density_g/cm³": 6.1}, "charge": "−1", "hydrogen_is": "a hydroxyl", "atoms_within_4_Å_of_the_defect_or_described_below,_by_their_numbers_in_this_cell,_xyz_in_Å": "H 171: 0.00 0.00 0.00; O 82: 0.96 0.07 0.17; O 78: -1.22 1.56 0.59; O 108: -0.62 -1.88 -0.83; In 29: 0.80 1.97 1.13; In 21: 0.95 -1.38 2.01; Zn 56: -1.53 1.60 -1.41; In 18: 1.44 -1.68 -1.42; O 149: -1.16 -1.37 2.13; O 76: 0.80 0.61 2.87; O 134: 2.36 -2.07 0.56; In 19: 1.55 0.98 -2.70; O 138: -2.36 0.02 -2.28; Ga 43: -1.56 -1.63 -2.38; In 28: -1.52 -2.93 0.72; O 157: -0.23 2.09 -2.92; In 33: -1.15 0.96 3.38; O 162: 0.27 -3.58 1.53", "about_this_form": ["A wider search in r²SCAN has since found a lower form at this site and charge.", "In r²SCAN this form's highest filled level lies over the conduction edge or within 0.3 eV of it, so in a larger cell the band may take its electrons.", "Its H is bonded as at charge +1, and metals nearby trap the two further electrons. Except in Ga-rich films with no In, such forms nearly always lie over their site's form at +1 in HSE06, even with the Fermi level at the conduction edge."], "atoms": [{"line": "O 1s of atom 82", "is": "a hydroxyl's O", "neighbours_(and_how_many_O_each_metal_has)": "In at 2.14 Å (5 O), In at 2.35 Å (6 O), In at 2.41 Å (6 O); H at 0.976 Å", "from_the_defect_Å": 0.98, "in_the_perfect_film": "In at 2.11 Å (5 O), In at 2.12 Å (5 O), In at 2.21 Å (6 O)", "moved_from_there_Å": 1.45, "initial-state_shift_in_r²SCAN_eV": 0.4, "of_which_the_change_from_the_perfect_film_eV": 0.38, "shift_with_the_hole_eV": {"r²SCAN": 0.8, "LAK": 0.88, "HSE06": 0.79}}, {"line": "In 3d of atom 19", "is": "a metal with a share of the trapped electrons", "neighbours": "O at 2.11, 2.13 and 2.31 Å; nearest metal In at 2.95 Å", "from_the_defect_Å": 3.27, "in_the_perfect_film": "O at 2.02, 2.04, 2.11, 2.16 and 2.45 Å; nearest metal Ga at 3.09 Å", "moved_from_there_Å": 0.58, "s_electrons_gained_in_r²SCAN": 0.21, "initial-state_shift_in_r²SCAN_eV": 0.4, "of_which_the_change_from_the_perfect_film_eV": 0.16, "shift_with_the_hole_eV": {"r²SCAN": -0.35, "LAK": -0.33, "HSE06": -0.4}}], "other_atoms_within_4_Å": {"columns": "the atom (and its neighbours), its distance from the defect in Å, its initial-state shift in r²SCAN, and the change in that from the perfect film, in eV", "rows": ["O 78 (In2Zn, was In3Zn) 2.07 -0.53 -0.41", "O 108 (In2Ga) 2.14 -0.22 -0.03", "In 29 (5 O) 2.41 0.03 -0.31", "In 21 (6 O, was 5 O) 2.62 -0.08 0.03", "Zn 56 (4 O) 2.62 -0.08 -0.08", "In 18 (6 O) 2.63 0.20 0.25", "O 149 (In3Zn) 2.79 -0.68 -0.22", "O 76 (In4) 3.04 0.03 -0.30", "O 134 (In2GaZn, was In2Ga) 3.19 -0.05 -0.06", "O 138 (GaZn2) 3.28 0.09 -0.09", "Ga 43 (4 O) 3.28 -0.10 0.04", "In 28 (5 O) 3.38 -0.24 -0.13", "O 157 (InGaZn) 3.60 -0.14 -0.16", "In 33 (6 O) 3.69 0.55 0.05", "O 162 (In3Zn) 3.90 -0.63 -0.20"]}, "initial-state_shifts_in_r²SCAN_of_the_cell's_98_O_other_than_a_hydroxyl's": {"mean_change_from_the_perfect_film_of_the_8_within_4_Å_eV": -0.18, "greatest_eV": {"here": 0.93, "at_the_same_sites_in_the_perfect_film": 0.89}, "number_over_+0.8_eV": {"here": 2, "at_the_same_sites_in_the_perfect_film": 2}}, "rough_addition_to_the_shifts_beside_the_defect_if_it_were_alone,_with_no_background_or_free_carriers,_as_a_point_charge_in_the_film's_calculated_static_permittivity_eV": -0.19, "mean_seconds_for_one_hole_on_16_vCPUs,_with_the_last_two_starting_from_r²SCAN's_orbitals": {"the start in PBEsol": 347, "r²SCAN": 464, "LAK": 606, "HSE06": 2382}, "run_times": ["r²SCAN ground state, with core levels and field gradients, in VASP, 2 runs (171 to 172 atoms): 644 to 908 s each on 16 vCPUs (AMD EPYC, Intel Xeon).", "single points with a core hole in r²SCAN, then LAK, then HSE06, in VASP, 2 runs (172 atoms): 2,988 to 4,612 s each on 16 vCPUs (AMD EPYC, Intel Xeon).", "LAK ground state, with core levels and field gradients, in VASP (172 atoms): 667 s on 16 vCPUs (Intel Xeon).", "HSE06 ground state, with core levels and field gradients, in VASP (172 atoms): 4,868 s on 16 vCPUs (AMD EPYC)."]}